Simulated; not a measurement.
{"formula": "Mg6Se5S", "space_group": "C2/m", "property": "point defect", "of": {"defect": "Li on Mg's site", "site": ["Mg", "8j", 0.2447, 0.3375, 0.7469]}, "method": {"name": "r²SCAN supercell at one k-point, searched from several starting structures in PBEsol, corrected for its size, and set against HSE06's band edges", "program": "VASP 6.6.1, with our DFT code for the band edges and the permittivity, and pydefect 0.10.1 for the correction", "known_error": "Twenty-four acceptors' levels were 0.26 eV from measured ones on average, and mostly too deep, and localised holes were up to 0.8 eV too deep; formation energies were 0.5 eV off for Schottky and Frenkel pairs, nearly all in halides, and a like calculation of neutral oxygen vacancies was 0.8 eV off."}, "notes": ["Aligned by the mean electrostatic potential, HSE06's valence-band top lies 0.34 eV below r²SCAN's, and its conduction-band bottom 0.10 eV below r²SCAN's, whose gap is 2.54 eV with the supercell's settings. Unless it is said below, a deep level stays put while those edges move, so its depth changes by that edge's shift.", "The remaining notes are on the crystal's structure and ground state.", "The gap in r²SCAN is typically 20 to 30% too narrow, by our tests."], "caution": "Some of these results are doubtful; see the notes after them.", "structure": {"cell": {"a": 6.65, "b": 11.519, "c": 6.648, "beta": 109.47}, "sites": [["Mg", "4i", 0.2573, 0, 0.7463], ["Mg", "8j", 0.2447, 0.3375, 0.7469], ["Se", "2a", 0, 0, 0], ["Se", "4g", 0, 0.3331, 0], ["Se", "4h", 0, 0.1669, 0.5], ["S", "2d", 0, 0.5, 0.5]], "relaxed_in": "r²SCAN", "starting_structure": "a calculated one from the Alexandria database"}, "values": {"host_band_gap_eV": 2.78, "stable_charges": [0, -1], "further_charges_may_be_stable": true, "transition_levels": [{"charges": "0/-1", "above_valence_band_eV": 0.13, "below_conduction_band_eV": 2.65}], "formation_energy_with_fermi_level_at_valence_band_top_eV": {"0": 0.97, "-1": 1.09}, "formation_energy_with_fermi_level_in_mid_gap_eV": -0.29, "growth_for_these_energies": {"favours_the_defect": "most", "chemical_potentials_from_elements_at_0_K_eV": {"Li": -2.13, "Mg": -2.91}, "in_equilibrium_with": ["the phases into which the crystal would decompose, in its place", "solid MgSe from the Materials Project", "solid Li₂Se from the Materials Project", "solid MgSe₂ from the Materials Project"]}, "unpaired_electrons": {"0": 1, "-1": 0}}, "ground_state": {"method": "r²SCAN", "program": "our DFT code", "energy_above_hull_meV_per_atom": 16, "magnetic_order": "none"}, "notes_on_the_results": {"notes": ["Charges from +1 to −1 were calculated, in a supercell of 48 atoms whose images lie 10.2 Å apart. There, at one mean-value k-point, away from Γ, VASP relaxed ten defect structures with PBEsol, and then, with r²SCAN, the best at each charge that the defect held. A relaxation stops, often at its first step in the second functional, once it is predicted to gain under 4 meV more in the first or 8 meV in the second, and that gain is counted. One that runs out of steps may have up to 50 meV left. The size correction (after Kumagai and Oba) uses a static permittivity of 17.1 to 17.2 by axis. Of two sites it is on the one that is lowest at a charge of −1, by 0.01 eV in PBEsol. Its other charges were started only there, and on another site its levels may differ.", "At the level (0/−1) the hole is localised on a pair of Se that were 3.87 Å apart, though it is at the point of spreading. Its energy is taken from the orbital that it empties, in the distorted cell with that orbital filled, since r²SCAN would spread it out, and moves with the valence-band top from r²SCAN to HSE06. It isn't known whether the defect can turn positive, since no starting structure put a second hole into the first one's distortion.", "At a charge of −1, it has 5 Se at 2.70 to 2.81 Å and 1 S at 2.72 Å, where Mg had 1 S at 2.66 Å and 5 Se at 2.70 to 2.77 Å. At a charge of 0 the defect has the localised hole. It is shared by two Se, which close from 3.87 to 3.25 Å and hold 40% and 35% of its orbital.", "These energies put the crystal 16 meV per atom above its competing phases of other formulas, which is within the functional's error, so it is taken as level with them, which narrows the chemical potentials' range or fixes them.", "These further numbers aren't settled. The distortion that traps the hole costs 1.31 eV, so that its light would peak at 1.34 eV.", "With the Fermi level less than 1.68 eV below the conduction-band bottom its energy is below zero, so it would form until it had pushed the Fermi level back.", "Only the nearest neighbours are listed, so longer bonds may be left out. HSE06 often makes so wide a gap too narrow, by a few tenths of an eV or, in the widest, by over 2 eV, so levels may lie further from one edge or both than is given, and one just inside the true gap may be missed. The edges' error also passes into the formation energies of charged states, and of those with a shallow or localised carrier."]}, "run_times": {"this_property": ["Our DFT code, r²SCAN single point (12 atoms, 36 k-points): 6 s on 4 vCPUs (AMD EPYC).", "Our DFT code, HSE06 single point with band energies (12 atoms, 36 k-points, bands at 2 k-points): 66 s on 16 vCPUs (AMD EPYC).", "Our DFT code, r²SCAN single point with band energies (12 atoms, 100 k-points, bands at 4 k-points): 13 s on 4 vCPUs (AMD EPYC).", "Our DFT code, r²SCAN DFPT Γ-point phonons, permittivity and Born charges with their ground state (12 atoms, 4×4×4 k-mesh, further k-points of its own for the field's response): 51 s on 16 vCPUs (AMD EPYC).", "pydefect, finite-size charge corrections, 12 runs: 2 to 3 s each on 4 vCPUs, summing to 25 s.", "Its runs, timed or not, include those on the perfect crystal, and any on an element, but not those behind its hull of competing phases."]}}